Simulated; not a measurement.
{"formula": "MgZn2As2", "space_group": "P-3m1", "property": "lattice thermal conductivity", "of": {"temperature_K": 300}, "method": {"name": "the phonons' Boltzmann equation with three-phonon, four-phonon and isotope scattering, and wave-like tunnelling between branches, on forces from r²SCAN", "program": "The DFT code, phono3py 4.13 and FourPhonon 1.3, with our own scripts for the force constants", "known_error": "In our test of r²SCAN near 300 K on 7 crystals with such strongly damped phonons, it was typically a factor of 1.4 from the measured value, and mostly too low."}, "notes": ["The crystal is taken as perfectly ordered, and any mixing of its elements on one kind of site, as in a solid solution, would usually lower the conductivity, and greatly if their masses differ widely.", "The conductivity is a mean over directions, for the perfect lattice as it is at 0 K, whether or not that survives to this temperature.", "The force constants were fitted to the forces in 114 randomly displaced supercells, with Born charges found by perturbation theory with r²SCAN.", "The strongest bonds set the cubic forces' share, which says little of a loosely held atom.", "The carriers' medians are weighted by the heat that each mode carries, and that of the free path needn't be the product of the other two. These medians follow whichever modes still carry the heat, so more scattering can raise them.", "Branches are counted from the lowest at each wavevector.", "The phonons' mesh has 2,601 wavevectors, and a listed mode's share of the heat is that of all its equivalent wavevectors together. The modes nearest Γ also stand for the longer waves that the mesh misses, so their shares, and those of the lowest frequencies, depend on the mesh.", "Tunnelling between branches is in the conductivity, and is left out of the shares of the heat and of the medians.", "Wavevectors q are in the reciprocal axes of the conventional cell."], "caution": "Some of these results are doubtful; see the notes after them.", "values": {"conductivity_W_per_m_K": 2.4, "conductivity_by_axis_W_per_m_K": {"a": 2.7, "b": 2.7, "c": 1.8}, "isotopically_pure_conductivity_W_per_m_K": 2.4, "conductivity_in_100_nm_grains_W_per_m_K": 1.9, "conductivity_by_axis_within_one_100_nm_grain_W_per_m_K": {"a": 2.2, "b": 2.2, "c": 1.4}, "frequency_below_which_heat_is_carried_in_100_nm_grains_cm-1": {"50%": 59, "90%": 129}, "percent_of_heat_by_the_lowest_three_branches_in_100_nm_grains": 73, "lattice_thermal_diffusivity_mm2_per_s": 1.2, "isochoric_heat_capacity_MJ_per_m3_K": 2.08, "heat_carriers": {"median_free_path_nm": 12, "median_speed_km_per_s": 2.3, "median_lifetime_ps": 4.9, "percent_of_heat_capacity_that_carries_half_the_heat": 1.5}, "frequency_below_which_heat_is_carried_cm-1": {"50%": 51, "90%": 101}, "percent_of_heat_by_frequency_cm-1": {"0 to 20": 5, "20 to 40": 28, "40 to 60": 26, "60 to 80": 20, "80 to 100": 10, "100 to 120": 2, "120 to 140": 1, "140 to 160": 1, "160 to 180": 2, "over 180": 4}, "percent_of_heat_by_branch": {"1": 22, "2": 33, "3": 24, "4": 8, "5": 4, "6": 1, "7 to 15": 8}, "modes_that_carry_the_most_heat": [{"branch": 3, "at": "q = (1/17, 0, 0)", "equivalent_wavevectors": 6, "frequency_cm-1": 27, "speed_km_per_s": 4.8, "lifetime_ps": 32, "percent_of_heat": 6.1}, {"branch": 2, "at": "q = (1/17, 0, 0)", "equivalent_wavevectors": 6, "frequency_cm-1": 16, "speed_km_per_s": 2.7, "lifetime_ps": 60, "percent_of_heat": 3.5}, {"branch": 1, "at": "q = (1/17, 0, 1/9)", "equivalent_wavevectors": 6, "frequency_cm-1": 21, "speed_km_per_s": 2.6, "lifetime_ps": 65, "percent_of_heat": 3.2}, {"branch": 2, "at": "q = (0, 1/17, 1/9)", "equivalent_wavevectors": 6, "frequency_cm-1": 23, "speed_km_per_s": 2.9, "lifetime_ps": 39, "percent_of_heat": 2.4}, {"branch": 2, "at": "q = (1/17, 0, 1/9)", "equivalent_wavevectors": 6, "frequency_cm-1": 22, "speed_km_per_s": 2.7, "lifetime_ps": 41, "percent_of_heat": 2.3}, {"branch": 3, "at": "q = (0, 0, 1/9)", "equivalent_wavevectors": 2, "frequency_cm-1": 27, "speed_km_per_s": 4.8, "lifetime_ps": 28, "percent_of_heat": 1.9}, {"branch": 2, "at": "q = (1/17, 1/17, 0)", "equivalent_wavevectors": 6, "frequency_cm-1": 27, "speed_km_per_s": 2.7, "lifetime_ps": 35, "percent_of_heat": 1.6}, {"branch": 3, "at": "q = (0, 1/17, 1/9)", "equivalent_wavevectors": 6, "frequency_cm-1": 36, "speed_km_per_s": 4.4, "lifetime_ps": 11, "percent_of_heat": 1.6}], "heat_capacity_weighted_anharmonic_linewidth_percent_of_frequency": 5.7, "cubic_forces_at_classical_thermal_displacements_percent_of_harmonic": 26, "four_phonon_percent_of_heat_carrying_phonons_scattering": 11, "tunnelling_percent_of_conductivity": 12}, "structure": {"cell": {"a": 4.05, "c": 6.688}, "sites": [["Mg", "1a", 0, 0, 0], ["Zn", "2d", "1/3", "2/3", 0.3732], ["As", "2d", "1/3", "2/3", 0.7605]], "relaxed_in": "r²SCAN", "starting_structure": "a calculated one, made by putting other elements into a structure from the Materials Project or the Crystallography Open Database and relaxing it with the learned potential PET-OMat"}, "ground_state": {"method": "r²SCAN", "program": "dft", "energy_above_hull_meV_per_atom": 0, "magnetic_order": "none"}, "notes_on_the_results": {"notes": ["The conductivity would be 12% higher without four-phonon scattering, and unchanged in the relaxation-time approximation.", "Our own correction for the longest sound waves, which phono3py's mesh samples poorly, gives 9% of the conductivity.", "The grains' walls are taken to scatter every phonon. The conductivity in grains includes 0.28 W/(m K) of tunnelling, which was calculated again with the walls' scattering added to the modes' widths. The values by axis within one grain include tunnelling.", "Tunnelling isn't calculated again for the mean values without four-phonon scattering and with one isotope of each element, but is held at 0.28 W/(m K).", "By the fitted force constants, the lowest optical mode at Γ is 73 cm⁻¹, moving the atoms mostly perpendicular to c, with 56% of its kinetic energy on As and 44% on Zn; and the lowest mode of the waves that double the cell, at L, is 42 cm⁻¹, moving the atoms mostly perpendicular to c, with 48% of its kinetic energy on Zn and 46% on As. A mode can be low because its atoms are heavy, so these shares needn't show which atom is held most loosely.", "At 300 K its phonons are strongly damped. Heat then also shifts their frequencies, which is left out, and can change the value by a third or more.", "A separate calculation of its harmonic spectrum, by frozen waves, found no imaginary mode at its own wavevectors.", "The remaining notes are on the crystal's structure and ground state.", "In r²SCAN, a gap as narrow as this crystal's is often half the real one, or less."]}, "run_times": {"this_property": ["Drawing of randomly displaced supercells: 1 s on 4 vCPUs (AMD EPYC).", "r²SCAN single point, 100 runs: from 14 s (20 atoms, 18 k-points) to 34 s (25 atoms, 18 k-points) on 4 vCPUs (AMD EPYC), summing to 40 min.", "r²SCAN single point, 18 runs (30 atoms): from 10 s (18 k-points) to 23 s (36 k-points) on 16 vCPUs (AMD EPYC), summing to 4.5 min.", "r²SCAN DFPT permittivity and Born charges with their ground state (5 atoms, 288 k-points, 972-point k-mesh for the density and further k-points of its own for the field's response): 1.9 min on 4 vCPUs (AMD EPYC).", "phono3py and FourPhonon, phonon Boltzmann transport with three-phonon scattering and randomly sampled four-phonon processes, after a fit of force constants to given forces (5 atoms, 2,601 three-phonon q-points): 2.5 min on 16 vCPUs (Intel Xeon).", "Together these used 4.7 vCPU-hours."]}}